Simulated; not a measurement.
{"formula": "LiUO2(AsO4)·4H2O", "space_group": "P4/n", "property": "Seebeck coefficient against doping and temperature", "of": {"carriers": "electrons"}, "method": {"name": "Boltzmann equation at a constant relaxation time, on r²SCAN's bands with spin–orbit coupling and without rVV10", "program": "The DFT code and BoltzTraP2 26.3.1", "known_error": "In our only tests with gaps over 1 eV in r²SCAN, on three oxides and TiCoSb, whose gaps reach 2.2 eV, it fell short of all 14 measured coefficients, typically by a third. Our checks add no k-points between the lines that a note describes, so a value can occasionally be off by several times what they show, above all where many bands cross near an edge, as in a supercell."}, "notes": ["Each mass is that of one parabolic band with as many electrons and the same conductivity or Seebeck coefficient.", "While one sign of carrier conducts, the coefficient depends on how the relaxation time changes with energy, and not on its length. The second set of values has scattering in proportion to the density of states, which in doped crystals missed measurements by more, nearly always falling short, and sometimes had the wrong sign.", "Doping only moves the Fermi level in the static crystal's bands, which is crude at 10²¹ per cm³. Phonon drag and polarons are left out, and whether the crystal can be so doped or so heated isn't calculated.", "The remaining notes are on the crystal's structure and ground state.", "Where empty 5f levels set the gap, that in r²SCAN+rVV10 can be far narrower than a hybrid functional's, and we haven't tested it against measurement.", "With spin–orbit coupling a gap in r²SCAN+rVV10 is usually too narrow, so it needn't be nearer the real one than the gap without."], "caution": "Some of these results are doubtful; see the notes after them.", "structure": {"origin_choice": 2, "cell": {"a": 6.993, "c": 9.052}, "sites": [["Li", "2a", 0.25, 0.75, 0], ["U", "2c", 0.25, 0.25, 0.3889], ["H", "8g", 0.0807, 0.1087, 0.8918], ["H", "8g", 0.0717, 0.8376, 0.2229], ["As", "2b", 0.25, 0.75, 0.5], ["O", "2c", 0.25, 0.25, 0.1914], ["O", "2c", 0.25, 0.25, 0.5863], ["O", "8g", 0.0283, 0.8052, 0.1231], ["O", "8g", 0.0713, 0.6824, 0.6134]], "relaxed_in": "r²SCAN+rVV10", "starting_structure": "a measured one, of the deuterated compound, from the Crystallography Open Database"}, "values": {"net_doping_per_cm3": [1e+18, 1e+19, 1e+20, 1e+21], "seebeck_coefficient_microvolt_per_K": {"300 K": [-802, -603, -404, -201], "600 K": [-890, -692, -494, -299], "900 K": [-909, -710, -512, -313]}, "seebeck_coefficient_with_scattering_by_density_of_states_microvolt_per_K": {"300 K": [-834, -635, -437, -238], "600 K": [-978, -779, -581, -386], "900 K": [-960, -761, -562, -360]}, "seebeck_coefficient_by_axis_microvolt_per_K": {"a": {"300 K": [-802, -603, -404, -201], "600 K": [-890, -692, -494, -299], "900 K": [-909, -710, -512, -313]}, "c": {"300 K": [null, null, null, null], "600 K": [null, null, null, null], "900 K": [null, null, null, null]}}, "conductivity_over_relaxation_time_1e18_per_ohm_m_s": {"300 K": [5.5e-05, 0.00055, 0.0054, 0.049], "600 K": [4.1e-05, 0.00041, 0.0041, 0.04], "900 K": [4.3e-05, 0.00043, 0.0043, 0.043]}, "conductivity_over_relaxation_time_by_axis_1e18_per_ohm_m_s": {"a": {"300 K": [8.2e-05, 0.00082, 0.0081, 0.074], "600 K": [6.2e-05, 0.00062, 0.0062, 0.06], "900 K": [6.4e-05, 0.00064, 0.0064, 0.064]}, "c": {"300 K": [null, null, null, null], "600 K": [null, null, null, null], "900 K": [null, null, null, null]}}, "fermi_level_above_the_conduction_band_bottom_eV": {"300 K": [-0.23, -0.17, -0.11, -0.04], "600 K": [-0.46, -0.35, -0.23, -0.1], "900 K": [-0.71, -0.53, -0.35, -0.17]}, "conductivity_mass_in_electron_masses": {"300 K": [520, 520, 520, 570], "600 K": [680, 680, 680, 700], "900 K": [660, 660, 660, 660]}, "seebeck_mass_in_electron_masses": {"300 K": [11, 11, 11, 9.7], "600 K": [11, 11, 11, 11], "900 K": [8.3, 8.3, 8.3, 8.1]}, "highest_power_factor_over_relaxation_time_1e10_W_per_m_K2_s": {"300 K": 0.2, "600 K": 0.36, "900 K": 0.42}, "doping_at_that_power_factor_per_cm3": {"300 K": 1e+21, "600 K": 1e+21, "900 K": 1e+21}, "seebeck_coefficient_at_that_power_factor_microvolt_per_K": {"300 K": -201, "600 K": -299, "900 K": -313}, "gap_of_these_bands_eV": 2.61}, "ground_state": {"method": "r²SCAN+rVV10", "program": "dft", "energy_above_hull_meV_per_atom": 0, "magnetic_order": "none"}, "notes_on_the_results": {"notes": ["Those differ slightly, which adds to the error of any difference between the runs, and can by itself fail a check.", "The electrons are so heavy that they may hop rather than move in bands, which the calculation assumes.", "The bands have a gap of 2.61 eV, against a gap of 2.95 eV without spin–orbit coupling. r²SCAN puts empty f bands too low and filled ones too high, so these results would be unreliable if the narrow f bands of U lay near a band edge, which this calculation doesn't tell.", "Within 0.3 eV of their bottom, the conduction bands have minima at A (one valley, shared by 2 bands), at A (one valley, 0.14 eV higher) and at M (one valley, 0.14 eV higher). Valleys with a barrier of under 15 meV between them count as one. Where two bands cross, the interpolation can make the crossing look like a valley.", "The electrons are so heavy that their band is probably the f band of U, so these values are unreliable.", "The sums count the calculated bands' states within 1.2 eV of the band edges, with BoltzTraP2's limit on the Fermi function's argument (fd._FD_XMAX) set to 60. For the second set, our script finds the mean squared velocity at each energy in bins of 0.005 meV, on up to eight randomly shifted k-meshes.", "BoltzTraP2 interpolated the bands from 70 k-points that symmetry leaves distinct, and misses further points near the edges by about 1 meV. The crystal's lattice planes lie up to 9.1 Å apart, so each k-point near a band edge was put on a line of 12 across the zone, at right angles to those planes. As a check, the sums were repeated with lines of half as many, and with a Fourier series that is smoother from one line to the next, each time with other random shifts. That changes the given tables of Seebeck coefficients and conductivities by 2% or less, with a coefficient's size taken as at least 86 μV/K and at most 500. Any that it changes by over 5%, or doesn't give, is null, as is an axis's coefficient wherever its conductivity is. So is any mass or power factor that rests on one, or itself changes by over 10%, or whose best doping isn't settled.", "The values without an axis are for grains of all orientations side by side. It can conduct under 5% as well along c as it does at best, so the coefficient there is of little use.", "The highest power factor is sought among the dopings of 10¹⁷ to 10²¹ per cm³ that give the coefficient the carriers' own sign, and leave the Fermi level within 0.5 eV of the gap. At 300, 600 and 900 K it is still rising at one of those limits."]}, "run_times": {"this_property": ["r²SCAN single point (42 atoms, 36 k-points): 28 s on 4 vCPUs (AMD EPYC).", "r²SCAN single point (42 atoms, 96 k-points): 15 s on 16 vCPUs (AMD EPYC).", "r²SCAN single point with band energies, 2 runs (42 atoms, 36 k-points): 11 s (bands at 17 k-points) and 15 s (bands at 37 k-points) on 16 vCPUs (AMD EPYC).", "r²SCAN+SOC single point with band energies, 2 runs (42 atoms, 36 k-points): 31 s (bands at 20 k-points) and 61 s (bands at 40 k-points) on 16 vCPUs (Intel Xeon).", "r²SCAN+SOC single point with band energies (42 atoms, 36 k-points, bands at 56 k-points): 4.3 min on 16 vCPUs (Intel Xeon).", "BoltzTraP2, band interpolation and Boltzmann transport, 3 runs (42 atoms, 20 bands): from 12 s (40 irreducible k-points) to 16 s (70 irreducible k-points) on 4 vCPUs (AMD EPYC), summing to 42 s.", "BoltzTraP2, band interpolation and search for valleys (42 atoms, 20 bands, 20 irreducible k-points): 3 s on 4 vCPUs (AMD EPYC).", "Together these used 1.8 vCPU-hours."]}}